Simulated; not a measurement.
{"formula": "MgMn4O8", "space_group": "P-1", "property": "orbital make-up of the electronic states", "method": {"name": "r²SCAN+U (U = 1.7 eV on Mn), with Löwdin's projections of the states", "program": "our DFT code", "known_error": "In our tests on eleven compounds of Cr to Ni, VASP's U, which acts on other orbitals than our DFT code's, gave the d states 1 to 9 points more of the valence edge, in one made the lowest empty state another band's, and moved the d states' centre up by up to 0.4 eV and the anion's p down by up to 0.6 in the five where those were compared, while another choice of orbitals often changes a share by 10 to 60% of itself."}, "notes": ["Our DFT code projects the states on free atoms' orbitals, made orthogonal by Löwdin's method, and our own script averages over energy, so counts and shares are approximate.", "A shell's centre is the mean energy of the middle 80% of its filled states, over all its element's atoms, and its marks are the means around their 10% and 90% points. Its count includes its share of the bonds, so a formally empty shell has one too.", "What a shell has below the lowest energy that is counted, as in the 2s bands of N, O and F, is left out, so its count can be short.", "Energies are from the valence-band top, and states are counted down to −12 eV. A shell may have gaps between its marks, so its centre is a mean and needn't be a level. Weight in a distant band can pull a mark far out, and the centre too.", "The U lowers the filled states of the shell that it acts on and raises the empty ones, so these figures depend on its size.", "The shares of the highest filled and the lowest empty state are means over any states that are degenerate with them. Those within 0.3 eV can differ, since a flatter band nearby can outweigh that state.", "The rest of the states lies in shells that aren't named, such as most elements' outer s, or in no orbital, as between the atoms. Most metals' empty p shells aren't projected on, so their neighbours' counts and shares take in part of that weight.", "The remaining notes are on the crystal's structure and ground state.", "In our tests on oxides, the gap in r²SCAN with a U missed measured ones by 0.5 eV on average, and was about as often too wide as too narrow.", "r²SCAN+U can choose the wrong magnetic order, or give one to a crystal that really has none."], "caution": "The crystal's structure or ground state is in some doubt; see the notes after the results.", "structure": {"cell": {"a": 5.192, "b": 5.695, "c": 5.841, "alpha": 62.68, "beta": 89.77, "gamma": 72.24}, "sites": [["Mg", "1a", 0, 0, 0], ["Mn", "2i", 0.4594, 0.5152, 0.7424], ["Mn", "2i", 0.4973, 0.0014, 0.7452], ["O", "2i", 0.2804, 0.7692, 0.862], ["O", "2i", 0.2852, 0.2192, 0.9035], ["O", "2i", 0.2946, 0.7578, 0.3354], ["O", "2i", 0.3175, 0.2318, 0.3935]], "relaxed_in": "r²SCAN+U (U = 1.7 eV on Mn)", "starting_structure": "a calculated one from the Materials Project"}, "values": {"filled_shells": {"Mn 3d": {"electrons_per_atom": 4.9, "centre_eV": -4.29, "lower_mark_eV": -6.6, "upper_mark_eV": -1.7}, "O 2p": {"electrons_per_atom": 5.0, "centre_eV": -3.8, "lower_mark_eV": -6.1, "upper_mark_eV": -1.7}}, "shares_within_0.3_eV_of_the_valence_band_top_percent": {"O 2p": 52, "Mn 3d": 44, "the rest": 3}, "shares_within_0.3_eV_of_the_conduction_band_bottom_percent": {"Mn 3d": 63, "O 2p": 32, "the rest": 6}, "shares_of_the_highest_filled_state_percent": {"O 2p": 58, "Mn 3d": 39, "the rest": 3}, "shares_of_the_lowest_empty_state_percent": {"Mn 3d": 58, "O 2p": 33, "the rest": 9}}, "ground_state": {"method": "r²SCAN+U", "program": "our DFT code", "energy_above_hull_meV_per_atom": 53, "magnetic_order": "antiferromagnetic"}, "notes_on_the_results": {"notes": ["The remaining notes are on the crystal's structure and ground state.", "The electrons with a U may settle in several states, and this is the lowest that a search found in this cell."]}, "run_times": {"this_property": ["Our DFT code, r²SCAN+U single point with density of states (13 atoms, 150 k-points, 1,584-point k-mesh for the density of states, spin-polarised): 6.6 min on 16 vCPUs (Intel Xeon)."]}}